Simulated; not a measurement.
{"formula": "Mn4AuSiC2", "space_group": "P-6m2", "property": "Mössbauer parameters", "of": {"nucleus": "197Au"}, "method": {"name": "r²SCAN", "program": "dft", "known_error": "Those of linear gold(I) were 11 to 38% too small, and those of square-planar gold(III) up to 1.9 mm/s off, most of all where the measured one is near zero. These runs use the DFT code's usual PAW data, as the ground state did."}, "notes": ["The hyperfine field rests on the calculated magnetic order, leaves out its orbital and dipolar parts, which can be as large, and isn't given as a value. It has hardly been tested at this nucleus, and may be several times off.", "Spin–orbit coupling is left out, which can move the gradients at and beside Au. In our tests it moved some heavy elements' by next to nothing, and Bi's in Bi₂Se₃ by over half.", "The gradients are those of the magnetic state, whose order, uneven filling of the orbitals or slight distortion can give a site a gradient or an asymmetry that the structure's symmetry forbids.", "The remaining notes are on the crystal's structure and ground state.", "r²SCAN can give a metal moments that are too large, or that the real one lacks, and can choose the wrong order."], "values": {"sites": {"Au": {"isomer_shift_mm_per_s": null, "quadrupole_splitting_mm_per_s": -1.37, "Vzz_1e21_V_per_m2": -12.9, "asymmetry": 0, "Vzz_axis": "along c", "contact_hyperfine_field_T": null}}}, "structure": {"cell": {"a": 2.884, "c": 12.611}, "sites": [["Mn", "2g", 0, 0, 0.3495], ["Mn", "2h", "1/3", "2/3", 0.1764], ["Au", "1a", 0, 0, 0], ["Si", "1d", "1/3", "2/3", 0.5], ["C", "2i", "2/3", "1/3", 0.2605]], "relaxed_in": "r²SCAN", "starting_structure": "a calculated one from the Open Quantum Materials Database"}, "ground_state": {"method": "r²SCAN", "program": "dft", "energy_above_hull_meV_per_atom": 158, "magnetic_order": "antiferromagnetic"}, "notes_on_the_results": {"notes": ["The parameters are for atoms at rest. Velocities are for the γ ray of 77.3 keV. The splitting has the sign of eQVzz, for the ground level's tabulated quadrupole moment Q of +547 mb (Stone, IAEA, INDC(NDS)-0833, 2021).", "At Au the isomer shift comes out as +1.86 mm/s.", "At Au the calculation gives a contact hyperfine field of size 106.9 T.", "By Löwdin's projections in the DFT code, Au's d orbitals hold 9.68 electrons, and dxy + dx²−y² − (dxz + dyz)/2 − dz² is +0.04, with z along the axis of Vzz. These counts move charge from anions to cations, so they compare only between sites with like neighbours, and to about 0.03 electron. A positive imbalance makes Vzz more positive, but uneven p orbitals, which aren't counted, often outweigh it.", "The isomer shift is against a source in Pt, from the density at the nucleus by a straight line that is fitted to the measured shifts of 12 sites. It misses those by nearly a fifth of their range, so the shift isn't given as a value."]}, "run_times": {"this_property": ["r²SCAN single point with electric field gradients (16 atoms, 1,452 k-points, spin-polarised): 5.3 min on 4 vCPUs (Intel Xeon).", "r²SCAN single point with electric field gradients on a coarser k-mesh as a check (16 atoms, 578 k-points, spin-polarised): 2.4 min on 4 vCPUs (Intel Xeon).", "r²SCAN single point (16 atoms, 578 k-points, spin-polarised): 66 s on 16 vCPUs (AMD EPYC).", "Together these used 49 vCPU-minutes."]}}